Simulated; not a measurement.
{"formula": "Sr2YWO6", "space_group": "P2_1/c", "property": "band gap", "method": {"name": "HSE06, without phonons or spin–orbit coupling", "program": "dft", "known_error": "In our one test on a magnet of a 4d or 5d metal HSE06's gap was about 2 eV wider than the measured one, and in 44 magnetic insulators of 3d metals it missed by 0.7 eV on average."}, "notes": ["The least direct gap is taken within one spin.", "HSE06's band edges were sought on its k-mesh, at points where the ground state's bands lie at or near their edges, and where its own levels pointed to a narrower gap. So a place that symmetry doesn't fix is usually taken from those bands, and is only rough.", "Spin–orbit coupling, which is left out, may change this gap.", "An atomic sphere holds only a third to three quarters of a 4d or 5d ion's spin.", "Coordinates of k are in the reciprocal axes of the conventional cell.", "The remaining notes are on the crystal's structure and ground state.", "The gap in r²SCAN+U may be too narrow, but a U on Mo or W can also open a gap in a crystal that is really a metal.", "The magnetic orders were compared without spin–orbit coupling, which is strong on W, and can change which is lowest.", "r²SCAN+U can choose the wrong magnetic order, or give one to a crystal that really has none.", "A U can give moments to a compound with one d electron that really has none, as it does the metal SrVO₃, and VO₂, whose ions really pair."], "caution": "Some of these results are doubtful; see the notes after them.", "structure": {"cell": {"a": 5.788, "b": 5.833, "c": 10.154, "beta": 125.4}, "sites": [["Sr", "4e", 0.2477, 0.038, 0.7524], ["Y", "2a", 0, 0, 0], ["W", "2d", 0.5, 0, 0.5], ["O", "4e", 0.1936, 0.1875, 0.4654], ["O", "4e", 0.2646, 0.7192, 0.4583], ["O", "4e", 0.3391, 0.0189, 0.2639]], "relaxed_in": "r²SCAN+U (U = 3 eV on W)", "starting_structure": "a calculated one from the Alexandria database"}, "values": {"band_gap_eV": 1.06, "gap_type": "indirect", "valence_top_at": "zone-boundary point k = (0.5, 0, −1)", "conduction_bottom_at": "Γ", "least_direct_gap_eV": 1.19, "least_direct_gap_at": "near k = (0.01, 0, 0.4)", "band_gap_with_spin_orbit_eV": null, "sizes_of_the_largest_moments_within_atomic_spheres_μB": {"W": 0.42}}, "ground_state": {"method": "r²SCAN+U", "program": "dft", "energy_above_hull_meV_per_atom": 14, "band_gap_eV": 1.18, "band_gap_with_spin_orbit_eV": 1.19, "magnetic_order": "ferromagnetic", "kind_of_order_is_decided_in_this_method": false}, "notes_on_the_results": {"notes": ["Both edges belong to the majority spin.", "HSE06 can hold up moments and open a false gap in a compound of a 4d or 5d metal that is really a metal, as many ruthenates and molybdates are.", "HSE06 with spin–orbit coupling isn't set up here for magnets. The change that the coupling makes in r²SCAN+U would leave a gap of 1.06 eV, but what it does to this partly filled shell there needn't hold in HSE06.", "The remaining notes are on the crystal's structure and ground state.", "The lowest calculated mixture of competing phases rests on the fitted energy of W, with which that metal's compounds are usually off by 0.1 eV for each of its atoms, and seldom by over 0.3. Alloys and other metal-rich compounds of W are left out in r²SCAN+U, and one of them might lower the mixture.", "The magnetic order is undecided, since the lowest states are too close to rank with confidence.", "The gap depends on the order: in r²SCAN+U and on the same k-points, another state, with opposed spins and no net moment, has a gap that is 0.26 eV wider."]}, "run_times": {"this_property": ["HSE06 single point with band energies, 2 runs (20 atoms, 24 k-points, bands at 1 k-point, spin-polarised): 2.4 to 3.7 min each on 16 vCPUs.", "PBEsol+U single point, 2 runs (20 atoms, 8 k-points, spin-polarised): 13 to 15 s each on 4 vCPUs (Intel Xeon).", "PBEsol+U search for the lowest filling of the orbitals (20 atoms, 8 k-points, spin-polarised, light settings): 1.8 min on 4 vCPUs (Intel Xeon).", "Together these used 1.8 vCPU-hours."]}}